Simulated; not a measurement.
{"formula": "Cm2WN4", "space_group": "Fddd", "property": "refractive index and optical absorption", "method": {"name": "r²SCAN by independent particles, moved to HSE06's gap, without excitons, local fields, phonons or spin–orbit coupling", "program": "dft", "known_error": "We have no test on magnets, and in our tests on 54 other crystals with direct gaps over 1.2 eV, it missed the refractive index measured below the gap by 3% on average."}, "notes": ["In a magnet one shift for all transitions is crude, and those within an ion's own shell, which colour many such crystals, are missing. If p, d or f levels of Cm and W form a band edge, spin–orbit coupling mixes them, which can brighten a weak or forbidden transition, though not one that parity forbids, and can shrink the spread between polarisations. r²SCAN misplaces the f levels of Cm, so the transitions from or to them are unreliable.", "Spin–orbit coupling, which is left out, narrows the band gap by an estimated 0.12 eV, and may move the onsets by as much.", "The onsets share the error of HSE06's gap. We have no test on such magnets, and in our tests on four magnetic dioxides of actinides HSE06 missed the measured gap by 0.3 eV on average.", "The remaining notes are on the crystal's structure and ground state.", "Nearly all the compounds of Cm from which the hull is built are copies of like elements' compounds, so a missing competing phase is likelier than usual.", "The gap in r²SCAN is typically 20 to 30% too narrow, by our tests.", "With spin–orbit coupling a gap in r²SCAN is usually too narrow, so it needn't be nearer the real one than the gap without.", "r²SCAN can choose the wrong magnetic order, or give one to a crystal that really has none."], "caution": "Some of these results are doubtful; see the notes after them.", "values": {"refractive_index_at_long_wavelengths": 2.69, "electronic_permittivity": 7.22, "refractive_index_at_589_nm": 2.9, "refractive_index_at_589_nm_by_polarisation": {"along a": 2.91, "along b": 2.93, "along c": 2.86}, "birefringence_at_long_wavelengths": 0.091, "birefringence_at_589_nm": 0.071, "abbe_number": null, "onset_of_direct_absorption_at_1_per_μm_eV": 2.35, "onset_above_band_gap_eV": 0.42, "onset_of_direct_absorption_at_10_per_μm_eV": 3.36, "direct_absorption_at_589_nm_per_μm": 0.07, "efficiency_of_an_ideal_solar_cell_0.5_μm_thick_by_direct_absorption_percent": 13.0}, "structure": {"origin_choice": 2, "cell": {"a": 6.597, "b": 10.468, "c": 12.743}, "sites": [["Cm", "16f", 0.125, 0.435, 0.125], ["W", "8a", 0.125, 0.125, 0.125], ["N", "32h", 0.0357, 0.2594, 0.4492]], "relaxed_in": "r²SCAN", "starting_structure": "a guess, made by putting other elements into another crystal's structure, with its cell estimated from like compounds, by learned potentials and a fit to DFT's volumes"}, "ground_state": {"method": "r²SCAN", "program": "dft", "energy_above_hull_meV_per_atom": 0, "magnetic_order": "antiferromagnetic"}, "notes_on_the_results": {"notes": ["Every transition is moved up by 0.73 eV, which makes the least direct gap 2.04 eV, as in HSE06. The band gap in HSE06 is 1.94 eV, and without phonons nothing is absorbed between the two.", "The transition across r²SCAN's least direct gap, at Γ, is weak: its Kane energy 2|p|²/m is 0.06 eV, as a mean over polarisations (0.17 along a, 0.00 along b and 0.00 along c). The first transition at that point whose mean Kane energy is 1 eV or more lies 2.25 eV higher.", "Direct absorption that is under 1 per μm, but can still matter in a thick piece, begins at the least direct gap of 2.04 eV.", "Some polarisation reaches 1 per μm at 2.29 eV, and at 2.76 eV all of them do, a spread of 0.47 eV. By axis, it is first reached at 2.33 eV along a, 2.76 eV along b and 2.29 eV along c.", "Up to 9 eV, the mean ε₂, smoothed by 0.1 eV, has peaks of 8.4 at 4.4 eV and 7.9 at 6.5 eV.", "Light of 589 nm lies above the direct gap, so the index there is the real part of a complex one, which we haven't tested and which can change fast with the wavelength. The mean index rises by 0.1958 from 656 to 486 nm, for an Abbe number of 9.7, which doesn't count, since the crystal absorbs at or near those wavelengths.", "Sunlight (AM1.5G) offers 16.0 mA/cm² above the band gap of 1.94 eV, of which a film 500 nm thick on a mirror, with no reflection at its front, absorbs 8.7 by direct transitions. With only the radiative loss of a perfect absorber with that gap, a film's efficiency would be 13.0%."]}, "run_times": {"this_property": ["HSE06 single point with band energies (14 atoms, 32 k-points, bands at 2 k-points, spin-polarised): 82 s on 16 vCPUs (AMD EPYC).", "r²SCAN single point with independent-particle optics, 2 runs (14 atoms, 192 k-points, spin-polarised): 77 s (1 k-point for the optics, 77 empty bands) and 8.9 min (104 empty bands, k·p interpolation between the k-points) on 16 vCPUs (Intel Xeon).", "Together these used 3.1 vCPU-hours."]}}